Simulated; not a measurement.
{"formula": "Li2CeScSe4", "space_group": "P2/m", "property": "band gap", "method": {"name": "HSE06, without phonons or spin–orbit coupling", "program": "dft", "known_error": "We have no test on such magnets, and in our tests on 44 magnetic insulators of 3d metals HSE06 missed the measured gap by 0.7 eV on average."}, "notes": ["The least direct gap is taken within one spin.", "Coordinates of k are in the reciprocal axes of the conventional cell.", "The remaining notes are on the crystal's structure and ground state.", "r²SCAN leaves the 4f electron of trivalent Ce at the Fermi level, which can make an insulator a metal. A partly filled 4f shell has several states in r²SCAN, and a calculation can end in one that is up to 0.1 eV per atom above the lowest.", "r²SCAN can choose the wrong magnetic order, or give one to a crystal that really has none."], "caution": "The crystal's structure or ground state is in some doubt; see the notes after the results.", "structure": {"cell": {"a": 6.874, "b": 4.051, "c": 7.05, "beta": 109.92}, "sites": [["Li", "1a", 0, 0, 0], ["Li", "1f", 0, 0.5, 0.5], ["Ce", "1e", 0.5, 0.5, 0], ["Sc", "1g", 0.5, 0, 0.5], ["Se", "2m", 0.2461, 0, 0.7271], ["Se", "2n", 0.2557, 0.5, 0.2696]], "relaxed_in": "r²SCAN", "starting_structure": "a calculated one from the Alexandria database"}, "values": {"band_gap_eV": 2.22, "gap_type": "between opposite spins", "valence_top_at": "Γ", "conduction_bottom_at": "zone-boundary point k = (0.5, 0.5, −0.5)", "least_direct_gap_eV": 2.24, "least_direct_gap_at": "Γ"}, "ground_state": {"method": "r²SCAN", "program": "dft", "energy_above_hull_meV_per_atom": null, "band_gap_eV": 0.32, "magnetic_order": "ferromagnetic", "kind_of_order_is_decided_in_this_method": false}, "notes_on_the_results": {"notes": ["The valence top is in the minority spin, and the conduction bottom in the other.", "HSE06 was started in more than one way, since it can stay in whichever state of an open shell it begins with.", "The run that is given began from a filling of the orbitals that a search in PBEsol+U had found, with a U on the d or f orbitals in its semilocal first stage alone.", "It ends 20 meV per atom below the state that HSE06 reaches from r²SCAN's moments alone, on the same structure.", "The remaining notes are on the crystal's structure and ground state.", "The magnetic order is undecided, since the lowest states are too close to rank with confidence."]}, "run_times": {"this_property": ["HSE06 single point with band energies, 2 runs (8 atoms, 45 k-points, bands at 7 k-points, spin-polarised): 3.6 to 3.7 min each on 16 vCPUs (Intel Xeon).", "PBEsol+U single point (8 atoms, 18 k-points, spin-polarised): 23 s on 4 vCPUs (Intel Xeon).", "PBEsol+U single point (8 atoms, 18 k-points, spin-polarised): 9 s on 16 vCPUs (Intel Xeon).", "PBEsol+U search for the lowest filling of the orbitals (8 atoms, 18 k-points, spin-polarised, light settings): 81 s on 4 vCPUs (Intel Xeon).", "Together these used 2.1 vCPU-hours."]}}